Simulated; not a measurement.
{"formula": "Cr2(PO4)3", "space_group": "R-3", "property": "orbital make-up of the electronic states", "method": {"name": "r²SCAN+U (U = 1 eV on Cr), with Löwdin's projections of the states", "program": "our DFT code", "known_error": "In our tests on eleven compounds of Cr to Ni, VASP's U, which acts on other orbitals than our DFT code's, gave the d states 1 to 9 points more of the valence edge, in one made the lowest empty state another band's, and moved the d states' centre up by up to 0.4 eV and the anion's p down by up to 0.6 in the five where those were compared, while another choice of orbitals often changes a share by 10 to 60% of itself."}, "notes": ["Our DFT code projects the states on free atoms' orbitals, made orthogonal by Löwdin's method, and our own script averages over energy, so counts and shares are approximate.", "A shell's centre is the mean energy of the middle 80% of its filled states, over all its element's atoms, and its marks are the means around their 10% and 90% points. Its count includes its share of the bonds, so a formally empty shell has one too.", "What a shell has below the lowest energy that is counted, as in the 2s bands of N, O and F, is left out, so its count can be short.", "Energies are from the Fermi level, and states are counted down to −12 eV. A shell may have gaps between its marks, so its centre is a mean and needn't be a level. Weight in a distant band can pull a mark far out, and the centre too.", "The U lowers the filled states of the shell that it acts on and raises the empty ones, so these figures depend on its size.", "Densities of states are of both spins, and are converged to about 5%, except beside narrow peaks and in dips. Those at the Fermi level are averaged over about 0.1 eV, so beside a steep edge they take in its tail.", "The rest of the states lies in shells that aren't named, such as most elements' outer s, or in no orbital, as between the atoms. Most metals' empty p shells aren't projected on, so their neighbours' counts and shares take in part of that weight.", "The remaining notes are on the crystal's structure and ground state.", "r²SCAN+U can choose the wrong magnetic order, or give one to a crystal that really has none."], "caution": "The crystal's structure or ground state is in some doubt; see the notes after the results.", "values": {"filled_shells": {"Cr 3d": {"electrons_per_atom": 3.9, "centre_eV": -3.63, "lower_mark_eV": -7.1, "upper_mark_eV": -0.5}, "P 3p": {"electrons_per_atom": 1.0, "centre_eV": -5.56, "lower_mark_eV": -7.0, "upper_mark_eV": -2.3}, "O 2p": {"electrons_per_atom": 4.9, "centre_eV": -3.39, "lower_mark_eV": -7.1, "upper_mark_eV": -0.9}}, "states_at_the_fermi_level_per_eV_per_atom": 0.26, "mean_states_per_eV_per_atom_in_ranges_from_the_fermi_level": {"−1.5 to 0 eV": 0.58, "−0.3 to 0 eV": 0.32, "0 to 0.3 eV": 0.27, "0 to 1.5 eV": 0.12}, "shares_at_the_fermi_level_percent": {"O 2p": 60, "Cr 3d": 36, "P 3p": 1, "the rest": 3}, "states_at_the_fermi_level_per_eV_per_atom_of_its_element": {"Cr 3d": 0.81, "P 3p": 0.012, "O 2p": 0.22}}, "structure": {"cell": {"a": 8.203, "c": 21.505}, "sites": [["Cr", "6c", 0, 0, 0.1399], ["Cr", "6c", 0, 0, 0.3553], ["P", "18f", 0.0028, 0.2832, 0.7493], ["O", "18f", 0.015, 0.1887, 0.0888], ["O", "18f", 0.0059, 0.8147, 0.1893], ["O", "18f", 0.0763, 0.2113, 0.6969], ["O", "18f", 0.0794, 0.2193, 0.4032]], "relaxed_in": "r²SCAN+U (U = 1 eV on Cr)", "starting_structure": "a calculated one from the Materials Project"}, "ground_state": {"method": "r²SCAN+U", "program": "our DFT code", "energy_above_hull_meV_per_atom": 77, "magnetic_order": "ferromagnetic"}, "notes_on_the_results": {"notes": ["Within 1.5 eV of the Fermi level the density of states, per eV and atom and averaged over about 0.1 eV, is highest (0.84) at −0.75 eV. Within 1.5 eV of the Fermi level it is lowest (0.000) at the upper end of that range.", "The remaining notes are on the crystal's structure and ground state.", "The Cr ions lie on a symmetry axis and, by a rough count from the net moment, may have their d level partly filled. Uniform strains that split it led to no clearly lower state, but no run started from a Jahn–Teller distortion that alternates from ion to ion. So r²SCAN+U could have missed a gap that needs such a distortion, or an order of the orbitals or charges.", "The electrons with a U may settle in several states, and this is the lowest that a search found in this cell.", "The crystal comes out as a metal with its U, which suits insulators: a U favours moments, and an order of charges or orbitals that would open a gap can be missed."]}, "run_times": {"this_property": ["Our DFT code, r²SCAN+U single point with density of states (34 atoms, 6×6×6 k-mesh, 10×10×10 k-mesh for the density of states, spin-polarised): 5.0 min on 16 vCPUs (Intel Xeon)."]}}